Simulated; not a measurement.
{"formula": "Ni4Ge3Si", "space_group": "P2_1/m", "property": "vacancy", "of": {"defect": "Ni vacancy", "site": ["Ni", "2e", 0.9933, 0.25, 0.5986], "charge": 0}, "method": {"name": "r²SCAN supercell, relaxed in a fixed cell", "program": "dft", "known_error": "In 25 pure metals the vacancy's energy was 0.3 eV from the measured one on average and up to 1.1 eV off; no alloy or metallic compound was checked, and of magnetic compounds only two oxides, whose O vacancies were 0.3 and 0.9 eV too high."}, "notes": ["It is in a supercell of 96 atoms that repeats every 10.6 Å.", "In the compound the chemical potential of Ni is at most its element's, and wherever it is lower, the vacancy costs less by as much.", "An element's sites are numbered in the order in which the structure lists them."], "structure": {"cell": {"a": 5.28, "b": 3.406, "c": 11.514, "beta": 90.03}, "sites": [["Ni", "2e", 0.001, 0.25, 0.0984], ["Ni", "2e", 0.482, 0.25, 0.1567], ["Ni", "2e", 0.502, 0.25, 0.6577], ["Ni", "2e", 0.9933, 0.25, 0.5986], ["Ge", "2e", 0.3103, 0.25, 0.4579], ["Ge", "2e", 0.3122, 0.25, 0.9554], ["Ge", "2e", 0.8114, 0.25, 0.2903], ["Si", "2e", 0.8144, 0.25, 0.7921]], "relaxed_in": "r²SCAN", "starting_structure": "an ordered model of a disordered alloy, made by putting other elements into a structure from the Materials Project or the Crystallography Open Database and relaxing it with the learned potential PET-OMat"}, "values": {"formation_energy_with_its_atom_put_in_its_element_eV": 1.35, "the_same_with_no_atom_moved_eV": 1.57, "element_as": "ferromagnetic fcc Ni (space group Fm-3m)", "change_of_net_moment_muB": 0.0}, "ground_state": {"method": "r²SCAN", "program": "dft", "energy_above_hull_meV_per_atom": 21, "magnetic_order": "none"}, "notes_on_the_results": {"notes": ["Of the sites that DFT relaxed, the cheapest is Ni4.", "Relaxing moves the nearest atoms: 5 Ge by 0.11 Å inwards on average; 1 Si by 0.01 Å inwards; 2 Ni by 0.01 Å outwards on average.", "A learned potential (PET-OMat) gave DFT its first guesses, and found no other low minimum by pushing the atoms around this vacancy. Also relaxed: Ni3, 0.13 eV higher (its largest move is Si's 0.14 Å); Ni2, 0.19 eV higher (its largest move is Ge's 0.19 Å); Ni1, 0.19 eV higher (its largest move is Ge's 0.22 Å). Part of that comparison is only on the relaxation's coarser k-points."]}, "run_times": {"this_property": ["The learned potential PET-OMat, relaxations of a supercell with a vacancy (95 atoms, 4 defect positions): 93 s on 16 vCPUs (Intel Xeon).", "r²SCAN relaxation in a fixed cell, 5 runs (3×3×3 k-mesh): from 2.8 min to 3.9 min (both of those: 95 atoms, 4 steps) on 16 vCPUs (AMD EPYC), summing to 16 min.", "r²SCAN single point, 15 runs: from 29 s (16 atoms, 720 k-points) to 7.1 min (95 atoms, 120 k-points) on 16 vCPUs (AMD EPYC), summing to 65 min.", "r²SCAN single point (16 atoms, 162 k-points): 22 s on 4 vCPUs (AMD EPYC).", "Together these used 22 vCPU-hours.", "Its runs, timed or not, include those on the perfect crystal, but not any shared ones behind its element's energy."]}}